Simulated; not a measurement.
{"formula": "MgRh4CuGa2", "space_group": "P4/mmm", "property": "Bader charges", "method": {"name": "r²SCAN, with Bader's analysis of the density", "program": "our DFT code", "known_error": "In our tests on over 100 crystals, our DFT code's and VASP's mean charges of an element differed by 0.01 e in the median, and by about 0.3 e at most, in perchlorates, where our DFT code's match a calculation with all the electrons."}, "notes": ["Sites are numbered by element in the order of the structure's list, and are given only where an element's atoms differ by 0.05 e or more.", "A Bader charge is not an oxidation state: in a salt it's usually smaller, and in an alloy it also counts how the atoms share the space.", "Our own script averages the atoms' charges, and gives any maximum of the density on a bond between two like atoms of a non-metal or metalloid to those atoms.", "Electrons between the atoms, as in an electride, count as an atom's unless the density has a maximum there."], "structure": {"cell": {"a": 4.24, "c": 5.99}, "sites": [["Mg", "1a", 0, 0, 0], ["Rh", "4i", 0, 0.5, 0.2566], ["Cu", "1d", 0.5, 0.5, 0.5], ["Ga", "1b", 0, 0, 0.5], ["Ga", "1c", 0.5, 0.5, 0]], "relaxed_in": "r²SCAN", "starting_structure": "a calculated one from the Open Quantum Materials Database"}, "values": {"mean_charges_e": {"Mg": 1.61, "Rh": -0.73, "Cu": 0.22, "Ga": 0.54}, "charges_of_unlike_sites_e": {"Ga1": 0.6, "Ga2": 0.47}, "mean_basin_volumes_Å3": {"Mg": 4.8, "Rh": 17.4, "Cu": 10.4, "Ga": 11.5}}, "ground_state": {"method": "r²SCAN", "program": "our DFT code", "energy_above_hull_meV_per_atom": 10, "magnetic_order": "none"}, "run_times": {"this_property": ["Our DFT code, r²SCAN single point with Bader charges (8 atoms, 810 k-points): 25 s on 4 vCPUs (AMD EPYC)."]}}